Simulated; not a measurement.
{"film": "Rh", "face": "Rh(111)", "precursor": "Rh(EtCp)(cod)", "co_reactants": ["CH3OH"], "abbreviations": {"EtCpH": "1-ethylcyclopentadiene, C7H10", "EtCp": "ethylcyclopentadienyl, C7H9", "cod": "1,5-cyclooctadiene, C8H12"}, "about": "A calculated cycle of thermal atomic layer deposition (ALD), in growth on one face of the film itself, so it says nothing of nucleation on another material. Its values are calculated, and use a measurement only where they say so. The precursor and the process may never have been tried, and volatility wasn't calculated. * marks an adsorbed species, (g) a gas and (s) a solid. Formulas show which atoms are joined, and no multiple bonds.", "caveat": "In rev-vdW-DF2's tests of this slab with Cl, CO and an adatom, a finer k-mesh than the energies' moved an energy of adsorption by up to 0.01 eV (0.6%), a wider cell (where the site was the same) by 0.04 eV (2.1%), and more held layers by 0.06 eV (3.0%), where the percentages are of those energies' mean size. The clean slab has no moment in rev-vdW-DF2, but r²SCAN+rVV10 has a magnetic state that is 3 meV an atom lower, which isn't used.", "series": ["Thermal ALD on Rh(111) with CH3OH, in which the metal's precursor changes", "Thermal ALD on Rh(111) from Rh(EtCp)(cod), in which the co-reactant changes", "Thermal ALD from Rh(EtCp)(cod) and CH3OH, in which the film or its face changes"], "conditions": "Rh(EtCp)(cod) at 10 Pa for 2 s, then CH3OH at 100 Pa for 10 s, each followed by 5 s in vacuum.", "method": {"slab": "The slab was cut from the crystal at rev-vdW-DF2's lattice (a = 3.811 Å), and is 6.6 Å thick, with its lowest 50% of atoms held.", "dft": "Plane-wave PAW DFT in our DFT code. Each adsorbed fragment and each step was calculated alone on a slab about 11 to 14 Å wide. Learned potentials proposed poses and paths, and rev-vdW-DF2 gave the structures and the adsorbates' harmonic vibrations. r²SCAN+rVV10, optB88-vdW and RPBE are single points on those. optB88-vdW is close kin to rev-vdW-DF2, so their agreement shows little. RPBE has no dispersion, and can leave a molecule unbound on those structures, which acts as a false barrier to its landing, so its kinetics means little for bulky precursors.", "network": "The steps were listed by rule: the loss of each ligand, the scissions of small fragments, chosen transfers of H and of ligands, and the ways to volatile products. A step outside that list may be faster. A metal complex or silane that any of our cycles doses is taken only in the pose in which it lands, even where a step makes it on the face. Some have a form that is lower by 0.2 to about 2 eV, so such a step can be far too slow. A larger ligand breaks down only by the one or two routes that a rough search with the learned potential PET-MAD found easiest, and takes H in one order. That choice matters: for one Ru precursor, adding other cycles' carbon fragments cut the growth 7 to 600 times, and the precursor's own deposition thousands of times.", "rates": "Harmonic transition-state theory, on the adsorbates' own modes less a saddle's lowest, with those under 50 cm⁻¹ raised to that, and ideal gases with their full entropy. There's no tunnelling, and equivalent paths count once. Diffusion and a molecule's landing in its adsorbed state are assumed to have no barrier. An atom joins or leaves a solid, with no barrier, as a bare adatom. On a flat face a lone one usually lies well above the solid, so the last ligand may leave more easily at a real step or island. A metal atom can also do so with one of the face's O, as at a kink, and in a further run with one halogen. Either can give etching, which may or may not be real. Where DFT's layers of a compound film's own elements, or of Al or Zn, gather into islands, atoms also pass straight between those and the solids, which can speed etching as well as growth, though a step's values are a lone adatom's. Other atoms first have to leave theirs.", "simulation": "Our own mean-field rate equations, with 15 sites a nm² and nothing fitted to measurements, ran from the clean face for up to 100 cycles. Residues can go on building up for thousands, so even a growth that isn't marked as still changing may later fall, or stop. By-products never return, one with a metal, Si or B but no C or H leaves no faster than its vapour pressure in that functional allows (where it isn't also a reactant, and the calculated solids and 100 Pa of O2 can make it up; RPBE's is often many powers of ten above the others', and can give false etching), and the face keeps its structure. In a cycle, residues stay on top and block the face, and a solid that their chemical potentials favour is only noted. The precursor was also run by itself, on the steps that all its cycles on this face share, and once more with its metal's carbides, nitrides, oxides and phosphides free to grow and one atomic layer of the film within reach. Any carbon of its own can also become graphite, with no barrier, in a third such run, and in no other. In those three its own O, and its N except on a nitride, are crowded as its other fragments are. No other solid has a surface of its own, so the model can miss the growth of an oxide that ends a real window. The cycles ended sooner only where they repeated exactly, or were very slow to integrate. Any others are marked as still changing if their deposit varied by over 5% plus 0.005 atoms a nm² in the last 30, unless they swing. A swing's mean can depend on the time steps. Bare foreign adatoms that are under 1e-20 a site name no solid, unless the face also holds islands of them, or bare carbon chains.", "crowding": "A fragment's binding weakens as in DFT's layers of it, or of one with the same two or more atoms other than H, and steeply beyond the densest, which a small cell can make too sharp for a large ligand. Any other, and NH3, is raised by the layer's spreading pressure times its van der Waals footprint, and if it's volatile by at most its binding. Any attraction in DFT's layers is left out, unless single atoms gather into islands. A gas with a calculated vapour pressure counts as volatile above 1e-4 Pa, a sharp switch that can itself start or stop the growth. Only this cycle's own layers lend their curves, so another cycle on this face may crowd the same fragment differently. A molecule that may lie on top of the layer takes almost no room, so one that evaporates slowly can pile up past a layer. A metal complex's saddle is raised as its reactants are, and any other by the mean of its two sides. There are no hydrogen bonds between unlike species, so NH3 and H2O are hindered too much. In 5678 of our rev-vdW-DF2 calculations of a fragment or a saddle in a layer of another, made after this rule was chosen, the mean rise was 0.52 eV, and 0.80 eV by this rule, whose mean error was 0.50 eV (77% of the rises' mean size). 40% of those layers were of O, CO, Cl or F, and 75% on pure metals. A full layer can jam, since a step's products need their whole size in it, which can give a false lack of growth. Growth can be very sensitive to those sizes: making one residue 7% smaller cut one cycle's a hundredfold, and giving fragments that differ only in H their own sizes, in place of one, moved some onsets by over 200 K, in several functionals alike. The model also assumes that H crowds only H, that bare metal atoms crowd only each other, that a co-reactant's own O, N, halogen, Si, B, Al or Zn species crowd only each other (but for O beside a halide or oxide precursor), and that all the rest crowd each other. In DFT's layers those groups do crowd each other. The assumption stands in for a real layer's defects and for reactions on top of it, so the groups' amounts can add up to more than a real face holds. One further run has a single group. Where a layer was calculated in two cells, and its lone fragment binds more strongly in the wider one than in the narrower, that gain is left out, as is any smaller repulsion."}, "checks_against_measurements": ["This model missed our pass mark against published processes (70% of each outcome right, and temperatures within 50 K, better than guessing their median and 75% in order). So did an earlier version, whose cases guided its changes. It ran at its own doses, on flat faces, and is fitted to no case, but wasn't built blind to any. Growth counted, self-limited or not, at any temperature that the paper tried, unless one foreign solid stayed favoured. The figures are rev-vdW-DF2's. Its new cases are too few for a pass. Of 6 processes that grew the metal, it grew it in 3, but all of those are just old cases with one more dose. In 6 that grew an oxide or a nitride, it grew no metal, but nothing else either. For 7 precursors, its temperatures of decomposition were a mean 219 K from the published ones (42% of the absolute temperature; +162 K with its sign), or 120 K (23%; +40 K) if their carbon can become graphite, against 85 K for guessing their median. Many of the published ones are only upper bounds, and one is disputed. On the old cases, which are no test of the changes, it grew the metal in 19 of the 24 that did (RPBE in 4, and rev-vdW-DF2 in 2 if every adsorbate crowds every other), and wrongly in 3 of the 11 that didn't. It was off by 78 K (16%; +58 K) in 18 lowest reported temperatures of growth, against 47 K for guessing, and by 267 K (50%; +255 K) in 8 of decomposition, or 126 K (24%; +37 K) with graphite, against 86 K. Temperatures outside 50 to 650 °C count as those ends, and without graphite 9 of the 15 precursors didn't decompose below 650 °C. Most of the processes that grew the metal burn the ligands of Ru, Rh or Ir, and none confirms the model's growth from a chloride, or of a silicide or an aluminide.", "Against the tabulated enthalpies of 26 whole reactions of 12 precursors (halides, carbonyls and RuO₄), for each molecule of precursor, the mean absolute error was 1.57 eV (47% of the mean size) in rev-vdW-DF2, 1.59 (47%) in r²SCAN+rVV10, 1.94 (57%) in optB88-vdW and 1.76 (52%) in RPBE. Every one was too far uphill in every method, so the methods' spread doesn't show this error. VASP repeated three of them in all but RPBE, and was a further 0.05 to 0.36 eV uphill (2% to 13% of the error). In rev-vdW-DF2, 93 differences between them of over 0.3 eV (5.1 on average) were 15% off, and 95% had the right sign. So rev-vdW-DF2 missed our pass mark (0.5 eV and 15%). For 3 that burn two precursors' ligands, the mean absolute error was 5.53 eV (8.9% of the mean size) in rev-vdW-DF2, 4.46 (7.1%) in r²SCAN+rVV10, 5.67 (9.1%) in optB88-vdW and 4.88 (7.8%) in RPBE. So rev-vdW-DF2 missed our pass mark (the same).", "Against 15 barriers of small molecules on Ru, Rh, Ir and NiAl, derived from measurements (three are those of functionals that match molecular beams, one of them RPBE), the mean absolute error was 0.41 eV (46% of the mean size) in rev-vdW-DF2, 0.50 (55%) in r²SCAN+rVV10, 0.35 (39%) in optB88-vdW and 0.16 (18%) in RPBE. On average rev-vdW-DF2 put the 7 from the gas 0.56 eV (77%) too low, the 5 splittings on the surface 0.29 eV (31%) too low and the 3 recombinations 0.28 eV (22%) too high. In rev-vdW-DF2, 29 differences between them of over 0.2 eV (0.87 on average) were 58% off, and 86% had the right sign. So rev-vdW-DF2 missed our pass mark (0.2 eV and 25%, with differences under 50% off and 85% right in sign). RPBE met it. Trends between faces are barely tested. No measured case had a halogen, a precursor or a large ligand, or was on Mo or a silicide.", "Against 9 binding energies of H, O and small molecules on Ru, Rh and Ir, derived from measurements, the mean absolute error was 0.33 eV (29% of the mean size) in rev-vdW-DF2, 0.49 (43%) in r²SCAN+rVV10, 0.33 (29%) in optB88-vdW and 0.29 (25%) in RPBE. In rev-vdW-DF2, all of them were too strong. RPBE's error is mostly that of NH₃ and two alkanes, which it binds too weakly or not at all. In rev-vdW-DF2, 7 differences between them of over 0.2 eV (0.61 on average) were 25% off, and 100% had the right sign. So rev-vdW-DF2 missed our pass mark (0.2 eV and 25%, with differences under 50% off and 85% right in sign). Trends between faces are barely tested. No measured case had a halogen, a precursor or a large ligand, or was on Mo or a compound."], "this_network": {"fragments": 92, "steps": {"with a saddle": 123, "with an estimated top": 2}, "layers": 12}, "how_steps_are_given": "Each functional's list is the reaction energy and the barrier (electronic, in eV), and log10 of the rate constant per second at 200, 300 and 400 °C. All are for the bare face, and count from reactants that lie apart, so crowding changes them. A rate is the constant times each reactant's coverage, and a landing's is for one site at its dose's pressure. The bonds and the prefactor are rev-vdW-DF2's, and the prefactor goes with the electronic barrier at 300 °C. The lists of fastest steps rank only scissions, chosen transfers and desorption, and not additions or most other reverse steps, which may be faster.", "cycle": {"simulation": "rev-vdW-DF2's at 400 °C", "outcome": "no growth of Rh, with solid C favoured", "route": "A closed route for one unit of film, which doesn't run at any useful rate. It's pieced together from the commonest steps in any of that simulation's cycles, with a preference for taking up a co-reactant and for ordinary by-products.", "net": {"reaction": "Rh(EtCp)(cod)(g) + 9/4 CH3OH(g) → Rh(s) + 15/2 C2H4(g) + 9/4 CO(g)", "electronic energy, and free energy at 200, 300 and 400 °C with each gas at 1 bar, in eV": {"rev-vdW-DF2": [6.21, 0.23, -0.88, -1.98], "r²SCAN+rVV10": [6.8, 0.81, -0.29, -1.39], "optB88-vdW": [5.71, -0.27, -1.38, -2.47], "RPBE": [4.06, -1.92, -3.03, -4.13]}, "agreement": "The functionals agree on the sign at 300 °C, where they differ by up to 2.74 eV, or 196% of its mean size.", "by_other_methods": {"about": "Enthalpy at 298 K, partly from measurement. The gases and the solid's free atoms are in each method, in Gaussians, with rev-vdW-DF2's vibrations. The atoms condense by their elements' measured enthalpies of sublimation (CRC Handbook, 2000), and a compound forms from its elements in rev-vdW-DF2. It has no spin–orbit coupling, whose lowering of a heavy atom would put deposition further downhill. No rate or simulation uses it. Against the tabulated enthalpies of 12 reductions of gaseous halides and oxides by H₂, the mean absolute error was 0.46 eV (20% of the mean size) in ωB97M-V, 0.55 (23%) in ωB97M(2) and 0.35 (15%) in CCSD(T). So ωB97M-V missed our pass mark (0.5 eV and 15%). On the 26 reactions by which the slabs' methods were checked, the mean absolute error was 0.72 eV (21% of the mean size) in ωB97M-V, 0.85 (25%) in ωB97M(2) and 0.32 (9.4%) in CCSD(T). On the 3 that burn ligands, the mean absolute error was 1.68 eV (2.7% of the mean size) in ωB97M-V, 1.68 (2.7%) in ωB97M(2) and 0.32 (2.1%) in CCSD(T) (on the 1 that gave a value). No scored case had Rh or Ir.", "enthalpy_at_25_°C_eV": {"CCSD(T)": 4.66, "ωB97M-V": 4.4, "ωB97M(2)": 5.19}}}, "doses": [{"dose": "Rh(EtCp)(cod)", "sum": "Rh(EtCp)(cod)(g) + 35/6 CCHCHC* + 13/3 H* → Rh(s) + 7/3 CCHCHC(C)CHC* + 15/2 C2H4(g) + 7/2 C2*", "steps": [{"step": "Rh(EtCp)(cod)(g) → Rh(EtCp)(cod)*", "rev-vdW-DF2": [-1.56, 0.0, 3.7, 3.6, 3.6], "r²SCAN+rVV10": [-1.96, 0.0, 3.7, 3.6, 3.6], "optB88-vdW": [-1.63, 0.0, 3.7, 3.6, 3.6], "RPBE": [0.37, 0.37, -5.2, -4.4, -3.8]}, {"step": "Rh(EtCp)(cod)* → Rh(cyclo[C(CHCH3)CHCHCHCH])(cod)* + H*", "rev-vdW-DF2": [-1.87, 0.33, 10.4, 10.8, 11.1], "r²SCAN+rVV10": [-2.1, 0.25, 11.3, 11.5, 11.7], "optB88-vdW": [-1.77, 0.48, 8.8, 9.5, 10.0], "RPBE": [-0.56, 0.69, 6.6, 7.6, 8.4], "bonds_at_the_saddle": "C–H 1.43 Å", "log10_prefactor": 13.7}, {"step": "Rh(cyclo[C(CHCH3)CHCHCHCH])(cod)* → Rh(cod)* + cyclo[C(CHCH3)CHCHCHCH]*", "rev-vdW-DF2": [-0.7, 0.05, 12.8, 12.9, 12.9], "r²SCAN+rVV10": [-0.78, 0.04, 12.9, 13.0, 13.0], "optB88-vdW": [-0.7, 0.05, 12.8, 12.9, 13.0], "RPBE": [-1.11, 0.03, 13.0, 13.1, 13.1], "bonds_at_the_saddle": "Rh–C 2.34 Å", "log10_prefactor": 13.3}, {"step": "Rh(cod)* → Rh(cyclo[CH2CH2CHCHCH2CHCHCH])* + H*", "rev-vdW-DF2": [0.12, 0.98, 3.3, 4.9, 6.0], "r²SCAN+rVV10": [0.09, 0.9, 4.1, 5.5, 6.6], "optB88-vdW": [0.18, 1.06, 2.4, 4.2, 5.4], "RPBE": [0.2, 1.36, -0.8, 1.5, 3.2], "bonds_at_the_saddle": "C–H 1.18 Å", "log10_prefactor": 13.5}, {"step": "Rh(cyclo[CH2CH2CHCHCH2CHCHCH])* → Rh* + cyclo[CH2CH2CHCHCH2CHCHCH]*", "note": "Its top is the highest of several saddles.", "rev-vdW-DF2": [0.19, 1.14, 1.4, 3.3, 4.5], "r²SCAN+rVV10": [-0.02, 1.01, 2.8, 4.4, 5.5], "optB88-vdW": [0.3, 1.21, 0.6, 2.6, 4.0], "RPBE": [1.02, 1.96, -7.3, -4.0, -1.6], "bonds_at_the_saddle": "Rh–C 2.02 Å", "log10_prefactor": 13.3}, {"step": "cyclo[CH2CH2CHCHCH2CHCHCH]* → cyclo[CH2CHCHCHCH2CHCHCH]* + H*", "rev-vdW-DF2": [-0.43, 0.4, 9.9, 10.5, 10.9], "r²SCAN+rVV10": [-0.5, 0.38, 10.1, 10.6, 11.0], "optB88-vdW": [-0.34, 0.5, 8.9, 9.6, 10.2], "RPBE": [-0.25, 0.55, 8.4, 9.2, 9.8], "bonds_at_the_saddle": "C–H 1.48 Å", "log10_prefactor": 14.0}, {"step": "cyclo[CH2CHCHCHCH2CHCHCH]* → cyclo[CCHCH2CHCHCHCH2CH]* + H*", "rev-vdW-DF2": [0.06, 0.55, 8.6, 9.4, 10.0], "r²SCAN+rVV10": [0.03, 0.55, 8.5, 9.3, 9.9], "optB88-vdW": [0.13, 0.62, 7.8, 8.7, 9.4], "RPBE": [0.11, 0.61, 7.9, 8.8, 9.5], "bonds_at_the_saddle": "C–H 1.62 Å", "log10_prefactor": 14.2}, {"step": "cyclo[CCHCH2CHCHCHCH2CH]* → cyclo[CCCH2CHCHCHCH2CH]* + H*", "rev-vdW-DF2": [-0.12, 0.45, 9.4, 10.1, 10.5], "r²SCAN+rVV10": [-0.14, 0.46, 9.3, 10.0, 10.4], "optB88-vdW": [-0.06, 0.51, 8.8, 9.5, 10.1], "RPBE": [-0.08, 0.5, 8.9, 9.6, 10.1], "bonds_at_the_saddle": "C–H 1.57 Å", "log10_prefactor": 14.0}, {"step": "cyclo[CCCH2CHCHCHCH2CH]* → cyclo[CCCH2CHCHCCH2CH]* + H*", "rev-vdW-DF2": [-0.08, 0.58, 8.2, 9.0, 9.6], "r²SCAN+rVV10": [-0.11, 0.59, 8.0, 8.9, 9.5], "optB88-vdW": [0.08, 0.73, 6.6, 7.7, 8.5], "RPBE": [0.13, 0.79, 6.0, 7.2, 8.1], "bonds_at_the_saddle": "C–H 1.52 Å", "log10_prefactor": 14.1}, {"step": "cyclo[CCCH2CHCHCCH2CH]* → cyclo[CCCH2CHCHCCHCH]* + H*", "rev-vdW-DF2": [-0.29, 0.53, 9.0, 9.7, 10.3], "r²SCAN+rVV10": [-0.36, 0.49, 9.4, 10.1, 10.6], "optB88-vdW": [-0.18, 0.66, 7.6, 8.6, 9.3], "RPBE": [-0.19, 0.64, 7.9, 8.8, 9.5], "bonds_at_the_saddle": "C–H 1.49 Å", "log10_prefactor": 14.4}, {"step": "cyclo[CCCH2CHCHCCHCH]* → cyclo[CCCHCHCCHCHCH]* + H*", "rev-vdW-DF2": [-0.32, 0.69, 7.0, 8.1, 8.8], "r²SCAN+rVV10": [-0.42, 0.64, 7.4, 8.4, 9.2], "optB88-vdW": [-0.28, 0.76, 6.1, 7.4, 8.3], "RPBE": [-0.28, 0.75, 6.2, 7.5, 8.3], "bonds_at_the_saddle": "C–H 1.48 Å", "log10_prefactor": 14.1}, {"step": "cyclo[CCCHCHCCHCHCH]* → CCHCHCHCCHCHC*", "rev-vdW-DF2": [-0.56, 0.98, 3.1, 4.8, 6.1], "r²SCAN+rVV10": [-0.74, 0.96, 3.2, 4.9, 6.2], "optB88-vdW": [-0.52, 1.02, 2.5, 4.4, 5.7], "RPBE": [-0.53, 1.0, 2.8, 4.6, 5.9], "bonds_at_the_saddle": "C–C 1.95 Å", "log10_prefactor": 13.4}, {"step": "cyclo[C(CHCH3)CHCHCHCH]* → cyclo[C(CHCH2)CHCHCHCH]* + H*", "rev-vdW-DF2": [-0.15, 0.6, 7.4, 8.3, 9.0], "r²SCAN+rVV10": [-0.24, 0.57, 7.7, 8.6, 9.2], "optB88-vdW": [-0.04, 0.71, 6.2, 7.4, 8.2], "RPBE": [0.04, 0.75, 5.9, 7.1, 7.9], "bonds_at_the_saddle": "C–H 1.34 Å", "log10_prefactor": 13.6}, {"step": "cyclo[C(CHCH2)CHCHCHCH]* → cyclo[C(CHCH)CHCHCHCH]* + H*", "rev-vdW-DF2": [0.0, 0.54, 8.7, 9.5, 10.0], "r²SCAN+rVV10": [-0.07, 0.51, 9.0, 9.7, 10.2], "optB88-vdW": [0.11, 0.64, 7.6, 8.5, 9.2], "RPBE": [0.12, 0.66, 7.4, 8.4, 9.1], "bonds_at_the_saddle": "C–H 1.61 Å", "log10_prefactor": 14.2}, {"step": "cyclo[C(CHCH)CHCHCHCH]* → cyclo[C(CHC)CHCHCHCH]* + H*", "rev-vdW-DF2": [0.0, 0.55, 8.5, 9.3, 9.9], "r²SCAN+rVV10": [-0.05, 0.56, 8.4, 9.3, 9.9], "optB88-vdW": [0.05, 0.62, 7.8, 8.8, 9.4], "RPBE": [0.02, 0.59, 8.0, 9.0, 9.6], "bonds_at_the_saddle": "C–H 1.59 Å", "log10_prefactor": 14.2}, {"step": "CCHCHCHCCHCHC* → CHCHCHC* + CCHCHC*", "rev-vdW-DF2": [0.26, 1.37, -0.4, 2.1, 3.9], "r²SCAN+rVV10": [0.2, 1.45, -1.3, 1.3, 3.2], "optB88-vdW": [0.35, 1.34, -0.1, 2.3, 4.1], "RPBE": [0.24, 1.23, 1.1, 3.3, 4.9], "bonds_at_the_saddle": "C–C 1.98 Å", "log10_prefactor": 14.1}, {"step": "cyclo[C(CHC)CHCHCHCH]* → CHCHCHCHCCHC*", "rev-vdW-DF2": [0.27, 1.13, 1.5, 3.5, 4.9], "r²SCAN+rVV10": [0.23, 1.18, 0.9, 3.1, 4.5], "optB88-vdW": [0.34, 1.2, 0.8, 2.9, 4.4], "RPBE": [0.34, 1.2, 0.7, 2.9, 4.4], "bonds_at_the_saddle": "C–C 1.96 Å", "log10_prefactor": 13.5}, {"step": "CHCHCHCHCCHC* → CHCHCCHC* + C2H2*", "rev-vdW-DF2": [0.34, 1.16, 1.3, 3.4, 4.8], "r²SCAN+rVV10": [0.24, 1.17, 1.2, 3.3, 4.8], "optB88-vdW": [0.34, 1.23, 0.5, 2.8, 4.3], "RPBE": [0.26, 1.23, 0.6, 2.8, 4.3], "bonds_at_the_saddle": "C–C 1.99 Å", "log10_prefactor": 13.6}, {"step": "CHCHCCHC* → CCHCCHC* + H*", "rev-vdW-DF2": [0.3, 0.76, 6.4, 7.7, 8.5], "r²SCAN+rVV10": [0.26, 0.78, 6.3, 7.5, 8.4], "optB88-vdW": [0.38, 0.86, 5.4, 6.8, 7.8], "RPBE": [0.35, 0.84, 5.6, 7.0, 7.9], "bonds_at_the_saddle": "C–H 1.63 Å", "log10_prefactor": 14.4}, {"step": "CCHCCHC* → CHCCHC* + C*", "rev-vdW-DF2": [-0.06, 1.15, 1.4, 3.5, 5.0], "r²SCAN+rVV10": [-0.2, 1.18, 1.1, 3.2, 4.7], "optB88-vdW": [0.0, 1.19, 1.0, 3.2, 4.7], "RPBE": [0.02, 1.21, 0.7, 2.9, 4.5], "bonds_at_the_saddle": "C–C 2.06 Å", "log10_prefactor": 13.6}, {"step": "CHCHCHC* → CCHCHC* + H*", "rev-vdW-DF2": [-0.25, 0.33, 10.8, 11.2, 11.5], "r²SCAN+rVV10": [-0.31, 0.3, 11.0, 11.4, 11.7], "optB88-vdW": [-0.21, 0.38, 10.2, 10.7, 11.1], "RPBE": [-0.23, 0.36, 10.4, 10.9, 11.3], "bonds_at_the_saddle": "C–H 1.57 Å", "log10_prefactor": 14.1}, {"step": "CCHCHC* → CHCHC* + C*", "times": "11/2", "rev-vdW-DF2": [0.54, 1.53, -2.7, 0.0, 2.0], "r²SCAN+rVV10": [0.39, 1.54, -2.8, 0.0, 1.9], "optB88-vdW": [0.56, 1.56, -3.1, -0.3, 1.7], "RPBE": [0.59, 1.58, -3.3, -0.4, 1.6], "bonds_at_the_saddle": "C–C 2.08 Å", "log10_prefactor": 13.5}, {"step": "CHCCHC* → CCHC* + CH*", "rev-vdW-DF2": [0.07, 1.31, -0.7, 1.7, 3.3], "r²SCAN+rVV10": [0.02, 1.33, -0.9, 1.5, 3.2], "optB88-vdW": [0.11, 1.32, -0.7, 1.6, 3.3], "RPBE": [0.08, 1.28, -0.3, 2.0, 3.6], "bonds_at_the_saddle": "C–C 2.36 Å", "log10_prefactor": 13.2}, {"step": "CHCHC* → CCHC* + H*", "times": "11/2", "rev-vdW-DF2": [0.23, 0.75, 6.4, 7.6, 8.4], "r²SCAN+rVV10": [0.19, 0.75, 6.4, 7.6, 8.4], "optB88-vdW": [0.32, 0.84, 5.5, 6.8, 7.8], "RPBE": [0.29, 0.81, 5.8, 7.1, 8.0], "bonds_at_the_saddle": "C–H 1.63 Å", "log10_prefactor": 14.2}, {"step": "CCHC* → CHC* + C*", "times": "13/2", "rev-vdW-DF2": [-0.02, 1.13, 2.1, 4.2, 5.6], "r²SCAN+rVV10": [-0.18, 1.13, 2.2, 4.2, 5.6], "optB88-vdW": [0.04, 1.13, 2.2, 4.2, 5.6], "RPBE": [0.07, 1.18, 1.6, 3.7, 5.2], "bonds_at_the_saddle": "C–C 2.15 Å", "log10_prefactor": 14.1}, {"step": "CHC* + H* → C2H2*", "times": "13/2", "rev-vdW-DF2": [-0.27, 0.7, 6.0, 7.3, 8.3], "r²SCAN+rVV10": [-0.17, 0.75, 5.4, 6.8, 7.8], "optB88-vdW": [-0.4, 0.7, 6.0, 7.3, 8.3], "RPBE": [-0.39, 0.7, 6.0, 7.3, 8.2], "bonds_at_the_saddle": "C–H 1.61 Å", "log10_prefactor": 13.5}, {"step": "C2H2* + H* → CH2CH*", "times": "15/2", "rev-vdW-DF2": [0.42, 0.63, 6.1, 7.3, 8.2], "r²SCAN+rVV10": [0.46, 0.67, 5.7, 7.0, 7.9], "optB88-vdW": [0.37, 0.64, 6.0, 7.3, 8.1], "RPBE": [0.35, 0.62, 6.2, 7.4, 8.3], "bonds_at_the_saddle": "C–H 1.50 Å", "log10_prefactor": 12.9}, {"step": "CH2CH* + H* → C2H4*", "times": "15/2", "rev-vdW-DF2": [0.07, 0.52, 7.1, 8.2, 8.9], "r²SCAN+rVV10": [0.17, 0.62, 6.1, 7.3, 8.2], "optB88-vdW": [-0.08, 0.48, 7.6, 8.6, 9.3], "RPBE": [-0.13, 0.49, 7.5, 8.5, 9.2], "bonds_at_the_saddle": "C–H 1.61 Å", "log10_prefactor": 12.8}, {"step": "C2H4* → C2H4(g)", "times": "15/2", "rev-vdW-DF2": [1.26, 1.26, 3.3, 5.4, 6.9], "r²SCAN+rVV10": [1.49, 1.49, 0.7, 3.3, 5.1], "optB88-vdW": [1.23, 1.23, 3.6, 5.7, 7.2], "RPBE": [0.51, 0.51, 11.2, 12.0, 12.5], "log10_prefactor": 16.5}, {"step": "C* + H* → CH*", "times": "4/3", "rev-vdW-DF2": [-0.28, 0.74, 5.5, 6.9, 7.8], "r²SCAN+rVV10": [-0.17, 0.82, 4.7, 6.2, 7.3], "optB88-vdW": [-0.35, 0.74, 5.5, 6.9, 7.9], "RPBE": [-0.37, 0.73, 5.6, 7.0, 8.0], "bonds_at_the_saddle": "C–H 1.61 Å", "log10_prefactor": 13.4}, {"step": "CCHCHC* + CH* → CHCCHCHC*", "times": "7/3", "rev-vdW-DF2": [0.42, 1.25, -0.3, 2.0, 3.7], "r²SCAN+rVV10": [0.61, 1.41, -2.0, 0.6, 2.5], "optB88-vdW": [0.27, 1.16, 0.6, 2.8, 4.4], "RPBE": [0.22, 1.1, 1.2, 3.3, 4.8], "bonds_at_the_saddle": "C–C 2.35 Å", "log10_prefactor": 13.0}, {"step": "CHCCHCHC* + C* → CCHCHCCHC*", "times": "7/3", "rev-vdW-DF2": [-0.24, 1.1, 1.0, 3.1, 4.5], "r²SCAN+rVV10": [-0.23, 1.2, -0.1, 2.2, 3.8], "optB88-vdW": [-0.16, 1.07, 1.3, 3.3, 4.7], "RPBE": [-0.08, 1.08, 1.2, 3.2, 4.7], "bonds_at_the_saddle": "C–C 2.15 Å", "log10_prefactor": 12.7}, {"step": "CCHCHCCHC* + C* → CCHCHC(C)CHC*", "times": "7/3", "rev-vdW-DF2": [-0.17, 1.01, 2.2, 4.1, 5.4], "r²SCAN+rVV10": [0.02, 1.21, 0.1, 2.4, 4.0], "optB88-vdW": [-0.27, 0.92, 3.2, 4.9, 6.2], "RPBE": [-0.36, 0.86, 3.8, 5.4, 6.6], "bonds_at_the_saddle": "C–C 2.33 Å", "log10_prefactor": 13.0}, {"step": "2 C* → C2*", "times": "7/2", "rev-vdW-DF2": [0.73, 1.74, -5.2, -2.0, 0.2], "r²SCAN+rVV10": [0.9, 1.87, -6.6, -3.1, -0.7], "optB88-vdW": [0.69, 1.71, -4.9, -1.7, 0.5], "RPBE": [0.64, 1.68, -4.6, -1.5, 0.7], "bonds_at_the_saddle": "C–C 2.29 Å", "log10_prefactor": 13.3}, {"step": "Rh* → Rh(s)", "reaction_energy_eV": {"rev-vdW-DF2": -1.55, "r²SCAN+rVV10": -1.62, "optB88-vdW": -1.47, "RPBE": -1.36}}]}, {"dose": "CH3OH", "sum": "7/3 CCHCHC(C)CHC* + 9/4 CH3OH(g) + 7/2 C2* → 35/6 CCHCHC* + 9/4 CO(g) + 13/3 H*", "steps": [{"step": "CCHCHC(C)CHC* → CCHCHCCHC* + C*", "times": "7/3", "rev-vdW-DF2": [0.17, 1.19, 0.7, 2.9, 4.4], "r²SCAN+rVV10": [-0.02, 1.19, 0.7, 2.8, 4.4], "optB88-vdW": [0.27, 1.19, 0.7, 2.9, 4.4], "RPBE": [0.36, 1.22, 0.4, 2.6, 4.1], "bonds_at_the_saddle": "C–C 2.33 Å", "log10_prefactor": 13.3}, {"step": "CCHCHCCHC* → CHCCHCHC* + C*", "times": "7/3", "rev-vdW-DF2": [0.24, 1.34, -0.4, 2.0, 3.8], "r²SCAN+rVV10": [0.23, 1.43, -1.3, 1.3, 3.1], "optB88-vdW": [0.16, 1.23, 0.8, 3.0, 4.6], "RPBE": [0.08, 1.16, 1.5, 3.6, 5.1], "bonds_at_the_saddle": "C–C 2.15 Å", "log10_prefactor": 13.8}, {"step": "CHCCHCHC* → CCHCHC* + CH*", "times": "7/3", "rev-vdW-DF2": [-0.42, 0.83, 4.2, 5.6, 6.7], "r²SCAN+rVV10": [-0.61, 0.8, 4.5, 5.9, 6.9], "optB88-vdW": [-0.27, 0.89, 3.6, 5.1, 6.3], "RPBE": [-0.22, 0.88, 3.6, 5.2, 6.3], "bonds_at_the_saddle": "C–C 2.35 Å", "log10_prefactor": 13.0}, {"step": "CH3OH(g) → CH3OH*", "times": "9/4", "rev-vdW-DF2": [-0.66, 0.0, 5.2, 5.1, 5.1], "r²SCAN+rVV10": [-0.82, 0.0, 5.2, 5.1, 5.1], "optB88-vdW": [-0.7, 0.0, 5.2, 5.1, 5.1], "RPBE": [-0.03, 0.0, 1.8, 2.0, 2.2]}, {"step": "CH3OH* → CH2OH* + H*", "times": "9/4", "rev-vdW-DF2": [-0.13, 0.68, 6.4, 7.4, 8.1], "r²SCAN+rVV10": [-0.22, 0.65, 6.8, 7.7, 8.4], "optB88-vdW": [-0.04, 0.79, 5.2, 6.4, 7.3], "RPBE": [0.12, 0.89, 4.1, 5.5, 6.5], "bonds_at_the_saddle": "C–H 1.47 Å", "log10_prefactor": 13.4}, {"step": "CH2OH* → CHOH* + H*", "times": "9/4", "rev-vdW-DF2": [-0.22, 0.37, 10.1, 10.6, 10.9], "r²SCAN+rVV10": [-0.23, 0.31, 10.7, 11.1, 11.4], "optB88-vdW": [-0.12, 0.48, 9.0, 9.6, 10.1], "RPBE": [-0.21, 0.48, 8.9, 9.6, 10.1], "bonds_at_the_saddle": "C–H 1.53 Å", "log10_prefactor": 13.8}, {"step": "CHOH* → COH* + H*", "times": "9/4", "rev-vdW-DF2": [-0.88, 0.03, 13.0, 13.0, 13.0], "r²SCAN+rVV10": [-1.01, 0.0, 13.0, 13.1, 13.1], "optB88-vdW": [-0.78, 0.11, 12.2, 12.3, 12.3], "RPBE": [-0.8, 0.07, 12.6, 12.6, 12.7], "bonds_at_the_saddle": "C–H 1.32 Å", "log10_prefactor": 13.3}, {"step": "COH* → CO* + H*", "times": "9/4", "rev-vdW-DF2": [-0.71, 0.99, 3.8, 5.3, 6.4], "r²SCAN+rVV10": [-0.77, 1.05, 3.1, 4.8, 6.0], "optB88-vdW": [-0.72, 1.02, 3.5, 5.1, 6.2], "RPBE": [-0.72, 1.05, 3.1, 4.8, 6.0], "bonds_at_the_saddle": "O–H 1.34 Å", "log10_prefactor": 14.0}, {"step": "CO* → CO(g)", "times": "9/4", "rev-vdW-DF2": [2.1, 2.1, -5.7, -1.9, 0.7], "r²SCAN+rVV10": [2.3, 2.3, -7.8, -3.7, -0.8], "optB88-vdW": [2.0, 2.0, -4.6, -1.0, 1.5], "RPBE": [1.58, 1.58, -0.2, 2.7, 4.6], "log10_prefactor": 16.6}, {"step": "CH* → C* + H*", "times": "7/3", "rev-vdW-DF2": [0.28, 1.03, 3.5, 5.2, 6.4], "r²SCAN+rVV10": [0.17, 0.98, 3.9, 5.6, 6.8], "optB88-vdW": [0.35, 1.09, 2.8, 4.6, 5.9], "RPBE": [0.37, 1.1, 2.7, 4.5, 5.9], "bonds_at_the_saddle": "C–H 1.61 Å", "log10_prefactor": 14.2}, {"step": "C2* + H* → CHC*", "times": "7/2", "rev-vdW-DF2": [-0.56, 0.76, 5.5, 6.9, 7.9], "r²SCAN+rVV10": [-0.49, 0.82, 4.8, 6.4, 7.4], "optB88-vdW": [-0.6, 0.76, 5.5, 6.9, 7.9], "RPBE": [-0.59, 0.76, 5.5, 6.9, 7.9], "bonds_at_the_saddle": "C–H 1.63 Å", "log10_prefactor": 13.6}, {"step": "CHC* + C* → CCHC*", "times": "7/2", "rev-vdW-DF2": [0.02, 1.15, 0.9, 3.1, 4.6], "r²SCAN+rVV10": [0.18, 1.31, -0.7, 1.7, 3.4], "optB88-vdW": [-0.04, 1.09, 1.6, 3.6, 5.0], "RPBE": [-0.07, 1.11, 1.4, 3.4, 4.9], "bonds_at_the_saddle": "C–C 2.15 Å", "log10_prefactor": 13.2}, {"step": "CCHC* + H* → CHCHC*", "times": "7/2", "rev-vdW-DF2": [-0.23, 0.52, 7.6, 8.6, 9.3], "r²SCAN+rVV10": [-0.19, 0.57, 7.2, 8.2, 9.0], "optB88-vdW": [-0.32, 0.52, 7.6, 8.6, 9.3], "RPBE": [-0.29, 0.52, 7.6, 8.6, 9.3], "bonds_at_the_saddle": "C–H 1.63 Å", "log10_prefactor": 13.2}, {"step": "CHCHC* + C* → CCHCHC*", "times": "7/2", "rev-vdW-DF2": [-0.54, 0.99, 2.3, 4.2, 5.5], "r²SCAN+rVV10": [-0.39, 1.15, 0.7, 2.8, 4.3], "optB88-vdW": [-0.56, 1.0, 2.2, 4.1, 5.4], "RPBE": [-0.59, 0.99, 2.4, 4.2, 5.5], "bonds_at_the_saddle": "C–C 2.08 Å", "log10_prefactor": 12.9}]}]}, "competing_reactions": {"fastest_steps_of_each_reactant_and_ligand": {"Rh(EtCp)(cod)*": [{"step": "Rh(EtCp)(cod)* → Rh(cyclo[C(CHCH3)CHCHCHCH])(cod)* + H*", "values": "as above"}, {"step": "Rh(EtCp)(cod)* → Rh(cyclo[CH2CH2CHCHCH2CHCHCH])(EtCp)* + H*", "rev-vdW-DF2": [-1.77, 0.65, 7.1, 8.1, 8.8], "r²SCAN+rVV10": [-2.12, 0.65, 7.1, 8.1, 8.8], "optB88-vdW": [-1.59, 0.65, 7.0, 8.0, 8.7], "RPBE": [-0.25, 0.82, 5.3, 6.6, 7.5], "bonds_at_the_saddle": "C–H 1.57 Å", "log10_prefactor": 13.8}, {"step": "Rh(EtCp)(cod)* → Rh(cod)* + (EtCp)*", "note": "Its top isn't a converged saddle, but is held where a learned potential's was.", "rev-vdW-DF2": [-2.12, 0.65, 5.8, 6.9, 7.8], "r²SCAN+rVV10": [-2.32, 0.65, 5.7, 6.9, 7.7], "optB88-vdW": [-2.09, 0.7, 5.2, 6.5, 7.4], "RPBE": [-1.4, 0.75, 4.7, 6.0, 7.0], "log10_prefactor": 12.6}, {"step": "Rh(EtCp)(cod)* → Rh(EtCp)(cod)(g)", "rev-vdW-DF2": [1.56, 1.56, 1.2, 4.0, 6.0], "r²SCAN+rVV10": [1.96, 1.96, -3.0, 0.5, 3.0], "optB88-vdW": [1.63, 1.63, 0.5, 3.5, 5.5], "RPBE": [-0.37, 0.0, 13.0, 13.1, 13.1], "log10_prefactor": 17.8}], "CH3OH*": [{"step": "CH3OH* → CH3OH(g)", "rev-vdW-DF2": [0.66, 0.66, 9.6, 10.7, 11.4], "r²SCAN+rVV10": [0.82, 0.82, 7.9, 9.2, 10.1], "optB88-vdW": [0.7, 0.7, 9.2, 10.3, 11.1], "RPBE": [0.03, 0.03, 13.0, 13.1, 13.1], "log10_prefactor": 16.5}, {"step": "CH3OH* → CH2OH* + H*", "values": "as above"}, {"step": "CH3OH* → CH3O* + H*", "rev-vdW-DF2": [-0.2, 0.81, 6.1, 7.2, 8.0], "r²SCAN+rVV10": [-0.3, 0.86, 5.6, 6.8, 7.7], "optB88-vdW": [-0.15, 0.85, 5.7, 6.9, 7.8], "RPBE": [0.04, 0.93, 4.8, 6.1, 7.1], "bonds_at_the_saddle": "O–H 1.56 Å", "log10_prefactor": 14.3}], "(EtCp)*": [{"step": "(EtCp)* → cyclo[C(CHCH3)CHCHCHCH]* + H*", "rev-vdW-DF2": [-0.46, 0.34, 10.3, 10.8, 11.2], "r²SCAN+rVV10": [-0.56, 0.31, 10.7, 11.1, 11.4], "optB88-vdW": [-0.39, 0.43, 9.4, 10.1, 10.5], "RPBE": [-0.27, 0.48, 8.9, 9.7, 10.2], "bonds_at_the_saddle": "C–H 1.42 Å", "log10_prefactor": 13.8}], "cod*": [{"step": "cod* → cyclo[CH2CH2CHCHCH2CHCHCH]* + H*", "rev-vdW-DF2": [-0.63, 0.23, 11.5, 11.7, 11.9], "r²SCAN+rVV10": [-0.7, 0.22, 11.5, 11.7, 11.9], "optB88-vdW": [-0.54, 0.31, 10.6, 11.0, 11.3], "RPBE": [-0.46, 0.35, 10.1, 10.6, 11.0], "bonds_at_the_saddle": "C–H 1.33 Å", "log10_prefactor": 13.7}, {"step": "cod* → cod(g)", "rev-vdW-DF2": [2.06, 2.06, -3.5, 0.4, 3.1], "r²SCAN+rVV10": [2.57, 2.57, -9.0, -4.1, -0.8], "optB88-vdW": [1.95, 1.95, -2.3, 1.3, 3.9], "RPBE": [-0.06, 0.0, 13.0, 13.1, 13.1], "log10_prefactor": 18.5}]}, "the_precursor_alone": {"about": "One dose and purge of the precursor on the clean face at 400 °C, in rev-vdW-DF2's simulation.", "gases_given_off_less_taken_up_per_nm2": {"H2(g)": 8.6, "Rh(EtCp)(cod)(g)": -1.2}, "left_on_each_nm2": {"CCHCHC(C)CHC*": 1.5, "CCHCHCHC*": 0.98, "CCHCHC*": 0.88}, "one_of_its_routes": "Rh(EtCp)(cod)(g) → Rh(s) + CCHCHC(C)CHC* + 2 CCHCHC* + 7 H2(g)", "steps": [{"step": "Rh(EtCp)(cod)(g) → Rh(EtCp)(cod)*", "values": "as above"}, {"step": "Rh(EtCp)(cod)* → Rh(cyclo[C(CHCH3)CHCHCHCH])(cod)* + H*", "values": "as above"}, {"step": "Rh(cyclo[C(CHCH3)CHCHCHCH])(cod)* → Rh(cod)* + cyclo[C(CHCH3)CHCHCHCH]*", "values": "as above"}, {"step": "Rh(cod)* → Rh(cyclo[CH2CH2CHCHCH2CHCHCH])* + H*", "values": "as above"}, {"step": "Rh(cyclo[CH2CH2CHCHCH2CHCHCH])* → Rh* + cyclo[CH2CH2CHCHCH2CHCHCH]*", "values": "as above"}, {"step": "cyclo[CH2CH2CHCHCH2CHCHCH]* → cyclo[CH2CHCHCHCH2CHCHCH]* + H*", "values": "as above"}, {"step": "cyclo[CH2CHCHCHCH2CHCHCH]* → cyclo[CCHCH2CHCHCHCH2CH]* + H*", "values": "as above"}, {"step": "cyclo[CCHCH2CHCHCHCH2CH]* → cyclo[CCCH2CHCHCHCH2CH]* + H*", "values": "as above"}, {"step": "cyclo[CCCH2CHCHCHCH2CH]* → cyclo[CCCH2CHCHCCH2CH]* + H*", "values": "as above"}, {"step": "cyclo[CCCH2CHCHCCH2CH]* → cyclo[CCCH2CHCHCCHCH]* + H*", "values": "as above"}, {"step": "cyclo[CCCH2CHCHCCHCH]* → cyclo[CCCHCHCCHCHCH]* + H*", "values": "as above"}, {"step": "cyclo[CCCHCHCCHCHCH]* → CCHCHCHCCHCHC*", "values": "as above"}, {"step": "cyclo[C(CHCH3)CHCHCHCH]* → cyclo[C(CHCH2)CHCHCHCH]* + H*", "values": "as above"}, {"step": "cyclo[C(CHCH2)CHCHCHCH]* → cyclo[C(CHCH)CHCHCHCH]* + H*", "values": "as above"}, {"step": "cyclo[C(CHCH)CHCHCHCH]* → cyclo[C(CHC)CHCHCHCH]* + H*", "values": "as above"}, {"step": "CCHCHCHCCHCHC* → CHCHCHC* + CCHCHC*", "values": "as above"}, {"step": "cyclo[C(CHC)CHCHCHCH]* → CHCHCHC(CH)CHC*", "rev-vdW-DF2": [0.55, 1.17, 0.9, 3.0, 4.5], "r²SCAN+rVV10": [0.51, 1.19, 0.7, 2.8, 4.3], "optB88-vdW": [0.66, 1.26, -0.1, 2.2, 3.8], "RPBE": [0.67, 1.26, -0.1, 2.2, 3.8], "bonds_at_the_saddle": "C–C 1.99 Å", "log10_prefactor": 13.3}, {"step": "CHCHCHC(CH)CHC* → CCHCHC(CH)CHC* + H*", "rev-vdW-DF2": [-0.14, 0.44, 9.7, 10.4, 10.8], "r²SCAN+rVV10": [-0.21, 0.41, 10.0, 10.6, 11.0], "optB88-vdW": [-0.07, 0.51, 9.0, 9.8, 10.3], "RPBE": [-0.1, 0.49, 9.2, 9.9, 10.5], "bonds_at_the_saddle": "C–H 1.59 Å", "log10_prefactor": 14.2}, {"step": "CCHCHC(CH)CHC* → CCHCHC(C)CHC* + H*", "rev-vdW-DF2": [-0.15, 0.42, 10.3, 10.9, 11.3], "r²SCAN+rVV10": [-0.17, 0.44, 10.0, 10.7, 11.1], "optB88-vdW": [-0.15, 0.42, 10.2, 10.8, 11.3], "RPBE": [-0.29, 0.3, 11.5, 11.9, 12.2], "bonds_at_the_saddle": "C–H 1.59 Å", "log10_prefactor": 14.6}, {"step": "CHCHCHC* → CCHCHC* + H*", "values": "as above"}, {"step": "2 H* → H2*, with no saddle by assumption", "times": "7", "note": "Many starts of H2* fell apart as they relaxed on the learned potential PET-MAD, so the simulation lets it split and rejoin with no saddle, beside any path that has one. DFT didn't test that.", "reaction_energy_eV": {"rev-vdW-DF2": 0.57, "r²SCAN+rVV10": 0.62, "optB88-vdW": 0.53, "RPBE": 0.53}}, {"step": "H2* → H2(g)", "times": "7", "rev-vdW-DF2": [0.47, 0.47, 9.4, 10.2, 10.7], "r²SCAN+rVV10": [0.65, 0.65, 7.4, 8.6, 9.3], "optB88-vdW": [0.39, 0.39, 10.3, 10.9, 11.3], "RPBE": [0.22, 0.22, 12.0, 12.3, 12.6], "log10_prefactor": 14.3}, {"step": "Rh* → Rh(s)", "values": "as above"}]}, "by_thermodynamics": {"about": "Each reactant's most favourable overall reaction by itself or with the film, whatever its rate, among the calculated solids and this network's gases, by rev-vdW-DF2's free energy at 300 °C.", "Rh(EtCp)(cod)": {"reaction": "Rh(EtCp)(cod)(g) → Rh(s) + 39/4 C(s) + 21/4 CH4(g)", "electronic energy, and free energy at 200, 300 and 400 °C with each gas at 1 bar, in eV": {"rev-vdW-DF2": [-5.4, -8.44, -9.0, -9.54], "r²SCAN+rVV10": [-5.55, -8.59, -9.15, -9.69], "optB88-vdW": [-5.59, -8.63, -9.19, -9.73], "RPBE": [-4.87, -7.9, -8.46, -9.0]}, "agreement": "The functionals agree on the sign at 300 °C, where they differ by up to 0.73 eV, or 8% of its mean size."}, "CH3OH": {"reaction": "CH3OH(g) → 1/4 CO2(g) + 3/4 CH4(g) + 1/2 H2O(g)", "electronic energy, and free energy at 200, 300 and 400 °C with each gas at 1 bar, in eV": {"rev-vdW-DF2": [-0.68, -0.99, -1.04, -1.09], "r²SCAN+rVV10": [-0.7, -1.01, -1.06, -1.11], "optB88-vdW": [-0.68, -0.99, -1.04, -1.1], "RPBE": [-0.78, -1.09, -1.15, -1.2]}, "agreement": "The functionals agree on the sign at 300 °C, where they differ by up to 0.11 eV, or 10% of its mean size."}}, "decomposition_in_the_gas": {"method": "Single points in Gaussian bases in our DFT code, on PBE0-D3(BJ) structures, for the single steps that a search with the learned potential OrbMol-v2 found likeliest. Saddles have transition-state theory's rates, and bonds that break without one a ceiling, from rejoining at every collision. The rates are for 10 Pa of the vapour in 100 Pa of N2, and are forward ones alone, so less is lost where the products rejoin. Surfaces, chains and routes of several steps aren't counted, and can be far faster. Against 5 measured rates of silanes' and aluminium alkyls' eliminations at high pressure, the rates were off by a mean factor of 18.1 in ωB97M-V, 19.8 in PBE0-D3(BJ) and 86.0 in r²SCAN-D4. As free-energy barriers, in ωB97M-V, 8 differences between them of over 0.2 eV (0.68 on average) were 29% off, and 100% had the right sign. So ωB97M-V missed our pass mark (tenfold, with differences under 50% off and 85% right in sign). No transition metal's rate was checked, nor the slowing at low pressure. These rates aren't in the simulation.", "Rh(EtCp)(cod)": {"fastest_at_400_°C": "Rh(EtCp)(cod) → Rh(EtCp) + cod", "doubts": ["A cyclic diene can pass its hydrogens to the metal and on to another ligand, or lose them as H2, in several steps, which the total lacks.", "Some of these results are doubtful; see the notes after them."], "log10 of a ceiling on the calculated channels' forward rate per second at 200, 300 and 400 °C": {"ωB97M-V": [-15.5, -9.0, -4.5], "PBE0-D3(BJ)": [-16.2, -10.0, -5.5], "r²SCAN-D4": [-12.9, -7.2, -3.3], "ωB97M(2)": [-18.1, -11.7, -7.0]}, "notes_on_the_results": {"doubts": ["The fastest channel, Rh(EtCp)(cod) → Rh(EtCp) + cod, needs a change of spin, so its real rate may be lower by many powers of ten.", "ωB97M-V's energy of Rh(EtCp)(cod) → Rh(EtCp) + cod is 54 kJ/mol below CCSD(T)'s 402 (both electronic), so the main value is unsure."]}}, "CH3OH": {"fastest_at_400_°C": "CH3OH → CH3 + OH", "log10 of a ceiling on the calculated channels' forward rate per second at 200, 300 and 400 °C": {"ωB97M-V": [-27.2, -20.1, -15.0], "PBE0-D3(BJ)": [-26.3, -19.3, -14.4], "r²SCAN-D4": [-24.5, -17.9, -13.2], "ωB97M(2)": [-27.5, -20.3, -15.2], "CCSD(T)": [-26.8, -19.7, -14.8]}}}}, "simulated_growth": {"about": "Simulated every 25 °C. Growth is the metal's atoms a nm² in the last cycle, and counts from 0.15. It's unlimited, as in chemical vapour deposition, if it's over 30 or if a dose of the precursor by itself still deposits over a quarter as much after 200 to 1,900 s of it, on the shared steps, which lack any traps or routes that this cycle's add. That deposit may then still be changing, by tenfold or more. What one reactant deposits otherwise is named at about that share, and etching is a net loss of the metal. Such rates assume an endless supply of gas. Self-limited growth needn't be saturated, since the cycle may clear the residues that stop a reactant by itself. A window is where growth is self-limited, the metal's share of the deposit is within 9 at.% of the film's, the precursor doesn't go on depositing with its residues, and no foreign solid is named. One is named only if it's favoured at the end of every dose (in unlimited growth, of the precursor's), among the elements and the incomplete set of compounds, nearly all binary, that were calculated. The face also has to hold over one atom a nm² of each of its foreign elements, even if only in whole ligands, so a solid may be favoured within a window too. Of several, the one that gains most for each of its atoms is named, though another may be more stable. Where the cycles swing, and no solid passes that test in all of them, one that passes it in over half of them is named. All four functionals put every checked deposition from a halide, a carbonyl or RuO4 too far uphill, by about half of its enthalpy's mean size, so a lack of growth, or etching, may be false even where they agree.", "doubt": "The precursor's carbon has no sink in the model's main runs, so any that stays shuts the face, and limits the growth by assumption. A lack of deposition by the precursor alone, or a window's upper end, is therefore no sign that it's stable. In the other limit, if its carbon can also become graphite with no barrier, which may be too easy, the precursor alone first goes on depositing at 325 °C in rev-vdW-DF2. Only bare C atoms and chains become graphite, so any other fragments can jam the face, and delay that by over 100 K.", "rev-vdW-DF2": {"outcomes": {"50 to 650 °C": "no growth of Rh, with solid C favoured"}, "°C": [100, 150, 200, 250, 300, 350, 400], "Rh in a cycle": [0, 0, 0, 0, 0, 0, 0], "Rh from the precursor alone, with no sink for its carbon": [0, 0, 0, 0, 0, 0, 0], "Rh from the precursor alone, if its residues can form solids, and its carbon graphite, with no barrier": [0, 0, 0, 0.0077, 0, 1.5, 2.5], "where_the_layer_swings_from_cycle_to_cycle_so_that_the_last_ones'_mean_is_given": "650 °C", "C left in broken ligands by its first dose": [17, 21, 21, 20, 20, 19, 19], "at_400_°C_where_the_cycles_give_no_growth": {"left_on_each_nm2": {"CCHCHC(C)CHC*": 2.5, "CCHCHC*": 0.33}, "most_limiting_step": "The face is still slowly filling with C, of which the doses remove less than they bring."}}, "r²SCAN+rVV10": {"outcomes": {"50 to 650 °C": "no growth of Rh, with solid C favoured"}, "°C": [100, 150, 200, 250, 300, 350, 400], "Rh in a cycle": [0, 0, 0, 0, 0, 0, 0], "Rh from the precursor alone, with no sink for its carbon": [0, 0, 0, 0, 0, 0, 0], "Rh from the precursor alone, if its residues can form solids, and its carbon graphite, with no barrier": [0, 0, 0, 0, 0, 1.1, 2.0], "C left in broken ligands by its first dose": [17, 22, 22, 21, 20, 20, 19], "at_400_°C_where_the_cycles_give_no_growth": {"left_on_each_nm2": {"CCHCHC(C)CHC*": 1.6, "CCHCHC*": 1.3, "CCHCHCHC*": 0.52}, "most_limiting_step": "The face is still slowly filling with C, of which the doses remove less than they bring."}}, "optB88-vdW": {"outcomes": {"50 to 650 °C": "no growth of Rh, with solid C favoured"}, "°C": [100, 150, 200, 250, 300, 350, 400], "Rh in a cycle": [0, 0, 0, 0, 0, 0, 0], "Rh from the precursor alone, with no sink for its carbon": [0.017, 0, 0, 0, 0, 0, 0], "Rh from the precursor alone, if its residues can form solids, and its carbon graphite, with no barrier": [0.017, 0, 0, 0, 0, 1.3, 2.7], "C left in broken ligands by its first dose": [17, 19, 21, 20, 20, 19, 19], "at_400_°C_where_the_cycles_give_no_growth": {"left_on_each_nm2": {"CCHCHC(C)CHC*": 2.6, "CCHCHC*": 0.1}, "most_limiting_step": "None was found within a few cycles, but making C2H2* → C2H2(g) ten times faster both ways helps later. Over the last 20 of 200 more cycles the mean growth is 9.2e-05 with that haste, and 3e-05 without. No other step was followed so long."}}, "RPBE": {"outcomes": {"50 to 650 °C": "no growth of Rh"}, "°C": [100, 150, 200, 250, 300, 350, 400], "Rh in a cycle": [0, 0, 0, 0, 0, 0, 0], "Rh from the precursor alone, with no sink for its carbon": [0, 0, 0, 0, 0, 0, 0], "Rh from the precursor alone, if its residues can form solids, and its carbon graphite, with no barrier": [0, 0, 0, 0, 0, 0, 0], "C left in broken ligands by its first dose": [0, 0, 0, 0, 0, 0, 0], "at_400_°C_where_the_cycles_give_no_growth": {"left_on_each_nm2": {}, "most_limiting_step": "Rh(EtCp)(cod)* → Rh(cyclo[C(CHCH3)CHCHCHCH])(cod)* + H*, in the dose and purge of Rh(EtCp)(cod). Its barrier on the bare face is 0.69 eV. Made ten times faster both ways, it raises the growth a few cycles later from 1.1e-07 to 8.1e-07, the most of 54 tried that pile up no residue. Over the last 20 of 200 more cycles the mean growth is 9.8e-07 with that haste, and 1.1e-07 without."}}, "rev-vdW-DF2, if every adsorbate crowds every other": {"50 to 650 °C": "no growth of Rh, with solid C favoured"}}, "one_simulated_cycle": {"about": "Cycle 100 of rev-vdW-DF2's simulation at 400 °C, on each nm². Only the largest amounts are given.", "doses": [{"dose": "Rh(EtCp)(cod)", "gases_given_off_less_taken_up": {}, "left_after_its_purge": {"CCHCHC(C)CHC*": 2.5, "CCHCHC*": 0.32}}, {"dose": "CH3OH", "gases_given_off_less_taken_up": {"H2(g)": 0.071, "CH3OH(g)": -0.044, "CO(g)": 0.03, "HCHO(g)": 0.014}, "left_after_its_purge": {"CCHCHC(C)CHC*": 2.5, "CCHCHC*": 0.33}}]}, "simulated_window_up_to_400_°C": {"rev-vdW-DF2": "none", "r²SCAN+rVV10": "none", "optB88-vdW": "none", "RPBE": "none", "agreement": "No functional has one.", "rev-vdW-DF2, if every adsorbate crowds every other": "none"}}